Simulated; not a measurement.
{"formula": "RbY(SeO4)2", "space_group": "P-3m1", "property": "relaxed structure and formation energy", "method": {"name": "r²SCAN", "program": "dft", "known_error": "On oxides and halides in our tests, it missed measured formation enthalpies by 0.07 eV per atom and volumes by 1% on average. Its competing phases and elements may have used any of our builds. Put on one zero, their energies agreed within 0.13 meV per atom in nine of ten, but about one magnetic run in fifty ended in another state."}, "notes": ["The hull is built from a list of measured and predicted phases of these elements, in the same method. Most of those were relaxed by a learned potential and then loosely by DFT, which in a few left the potential's cell as it was.", "In our tests the cohesive energies of 22 transition metals missed by 0.4 eV per atom on average, and a compound carries its elements' errors in proportion.", "A label such as O1 counts that element's sites, in the structure's order.", "The formation energy is relative to bcc Rb, hcp Y (ferromagnetic in r²SCAN, unlike the real metal; the moments lower that metal by about 40 meV per Y atom), trigonal Se and O₂ molecules.", "The gap in r²SCAN is typically 20 to 30% too narrow, by our tests."], "structure": {"cell": {"a": 5.67, "c": 8.031}, "sites": [["Rb", "1a", 0, 0, 0], ["Y", "1b", 0, 0, 0.5], ["Se", "2d", "1/3", "2/3", 0.2532], ["O", "2d", "1/3", "2/3", 0.0527], ["O", "6i", 0.1766, 0.8234, 0.3265]], "relaxed_in": "r²SCAN", "before_relaxation": {"source": "a calculated one, made by putting other elements into a structure from the Materials Project or the Crystallography Open Database and relaxing it with the learned potential PET-OMat", "space_group": "P-3m1", "cell": {"a": 5.736, "c": 8.701}, "sites": [["Rb", "1a", 0, 0, 0], ["Y", "1b", 0, 0, 0.5], ["Se", "2d", "1/3", "2/3", 0.272], ["O", "2d", "1/3", "2/3", 0.0834], ["O", "6i", 0.1755, 0.8245, 0.3393]]}}, "values": {"formation_energy_eV_per_atom": -1.683, "energy_above_hull_meV_per_atom": 22, "cohesive_energy_eV_per_atom": 4.4, "band_gap_eV": 4.8, "gap_is_direct": false, "least_direct_gap_eV": 4.86, "density_g_per_cm3": 3.42, "volume_Å3_per_atom": 18.63, "magnetic_order": "none", "dimensions_of_bonding": 3, "is_polar": false, "nearest_neighbours_Å": {"Se–O": 1.61, "Y–O": 2.23, "Rb–O": 3.14}, "neighbours": {"Rb": "12 O (6 at 3.14 and 6 at 3.30 Å)", "Y": "6 O at 2.23 Å [YO₆ octahedron, angles 85 to 95°]", "Se": "4 O (1 at 1.61 and 3 at 1.65 Å) [SeO₄ tetrahedron]", "O1": "1 Se at 1.61 Å and 3 Rb at 3.30 Å", "O2": "1 Se at 1.65 Å, 1 Y at 2.23 Å and 1 Rb at 3.14 Å"}, "lowest_mixture_of_other_formulas": [{"formula": "Y2(SeO4)3", "space_group": "Pbcn", "share_of_atoms": 0.708, "formation_energy_eV_per_atom": -1.723, "structure_is_from": "the Materials Project"}, {"formula": "Rb2SeO4", "space_group": "Pnma", "share_of_atoms": 0.292, "formation_energy_eV_per_atom": -1.547, "structure_is_from": "the Materials Project"}], "energy_above_that_mixture_meV_per_atom": -11}, "notes_on_the_results": {"notes": ["DFT reaches this structure both by itself and after a learned potential has taken the relaxation's first steps. No distortion of lower symmetry was looked for, except any that an order of spins or orbitals brings, so the crystal may be unstable against one.", "Through its 6 O, Y shares corners with 6 Se. Through its 4 O, Se shares corners with 3 Y. That count leaves out Rb.", "The crystal lies 22 meV per atom above another structure of this formula, one built by analogy with a form of RbLuS₂O₈, in space group P2/c. That structure has a formation energy of −1.704 eV per atom and 15.6 Å³ per atom, and is listed with 24 atoms in its primitive cell. On its own mesh of k-points, that structure's gap is 4.7 eV in r²SCAN.", "No moments survive from a start with parallel spins.", "The band gap is indirect, from K to Γ. The least direct gap lies at Γ."]}, "run_times": {"relaxation_and_ground_state": ["The learned potential PET-MAD, first guess at the structure, which DFT may not use (12 atoms): 17 s on 4 vCPUs (AMD EPYC).", "r²SCAN single point, 3 runs (12 atoms): from 6 s (48 k-points, spin-polarised) to 34 s (240 k-points) on 4 vCPUs (Intel Xeon), summing to 48 s.", "r²SCAN relaxation (12 atoms, 48 k-points, 6 steps): 4 s on one H100 GPU.", "r²SCAN relaxation, 2 runs (12 atoms, 36 k-points): 3 s (2 steps) and 4 s (6 steps) on 16 vCPUs (AMD EPYC).", "r²SCAN single point with band energies, 2 runs (12 atoms, 48 k-points): 7 s (bands at 13 k-points) and 14 s (bands at 39 k-points) on 4 vCPUs (Intel Xeon).", "Together these used 7.6 vCPU-minutes and 4 s of an H100."]}}